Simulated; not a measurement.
{"formula": "BeSeO3·H2O", "space_group": "P2_12_12_1", "property": "point defect", "of": {"defect": "Li on Be's site"}, "method": {"name": "DD-RSH-CAM supercell at one k-point, with the atoms held where r²SCAN left them after a search in PBEsol, and corrected for its size", "program": "VASP 6.6.1, with our DFT code for the band gap and the permittivities, and pydefect 0.10.1 for the correction", "known_error": "Four deep acceptors' levels were 0.4 to 1.2 eV deeper than measured."}, "notes": ["Charges from +1 to −1 were calculated, in a supercell of 128 atoms whose images lie 11.2 Å apart. There, at one mean-value k-point, away from Γ, VASP relaxed twelve defect structures with PBEsol, and then, with r²SCAN, the best at each charge that the defect held. A relaxation stops, often at its first step in the second functional, once it is predicted to gain under 4 meV more in the first or 8 meV in the second, and that gain is counted. One that runs out of steps may have up to 50 meV left. The size correction (after Kumagai and Oba) uses a static permittivity of 4.4 to 6.1 by axis.", "VASP then ran DD-RSH-CAM on four of the defect's structures and on the perfect cell, with the atoms held. Those are the states that were stable in r²SCAN or might become so, and the hybrid hasn't tested any other charge. The valence-band top is the perfect cell's highest level, moved by r²SCAN's step from its k-point to the true top, and the gap of 8.9 eV is DD-RSH-CAM's by our DFT code. DD-RSH-CAM's share of exact exchange falls from 100% at short range to 36% at long range, which is the inverse of the crystal's electronic permittivity, and is half way between at 0.4 Å.", "This Li has no valence electron left to give once the defect's charge is −1, so at +1 the further holes are on the host's atoms. Only the nearest neighbours are listed, so longer bonds may be left out.", "The remaining notes are on the crystal's structure and ground state.", "The gap in r²SCAN is typically 20 to 30% too narrow, by our tests."], "caution": "Some of these results are doubtful; see the notes after them.", "values": {"host_band_gap_eV": 8.9, "stable_charges": [1, 0, -1], "transition_levels": [{"charges": "+1/0", "above_valence_band_eV": 2.06, "below_conduction_band_eV": 6.84}, {"charges": "0/-1", "above_valence_band_eV": 2.47, "below_conduction_band_eV": 6.43}]}, "structure": {"cell": {"a": 5.593, "b": 7.524, "c": 7.819}, "sites": [["Be", "4a", 0.114, 0.2383, 0.2323], ["H", "4a", 0.1325, 0.5918, 0.5588], ["H", "4a", 0.2269, 0.5381, 0.1845], ["Se", "4a", 0.2077, 0.0842, 0.5764], ["O", "4a", 0.091, 0.0874, 0.0836], ["O", "4a", 0.1614, 0.767, 0.2117], ["O", "4a", 0.21, 0.8302, 0.8841], ["O", "4a", 0.2336, 0.4152, 0.142]], "relaxed_in": "r²SCAN", "starting_structure": "a calculated one from the Materials Project"}, "ground_state": {"method": "r²SCAN", "program": "our DFT code", "energy_above_hull_meV_per_atom": 0, "magnetic_order": "none"}, "notes_on_the_results": {"notes": ["As the Fermi level rises through the gap, the defect's charge goes from +1 to 0, then −1. (+1/0) lies 2.06 eV above the valence-band top and 6.84 eV below the conduction-band bottom. (0/−1) lies 2.47 eV above the valence-band top and 6.43 eV below the conduction-band bottom.", "Counting from the valence-band top, the study from r²SCAN's energies, in HSE06's gap of 6.6 eV, has (+1/0) unsettled at 0.00 eV; (0/−1) at 1.87 eV. That puts (0/−1) 4.71 eV below HSE06's conduction-band bottom. That study's energy at a charge of 0 isn't plain r²SCAN's, whose self-interaction tends to spread a carrier. The trapped hole's energy is taken from its orbital, as calculated in the same structure without that carrier.", "At a charge of −1, it has 4 O at 1.84 to 1.90 Å, where Be had 4 O at 1.62 to 1.65 Å. At a charge of 0, with one unpaired electron and 93% of the atoms' spin on three O and one Se, it has 4 O at 1.82 to 1.97 Å, where Be had 4 O at 1.62 to 1.65 Å. At a charge of +1, it has 4 O at 1.76 to 1.99 Å, where Be had 4 O at 1.62 to 1.65 Å, and lies 0.5 Å off the site, and one O atom has moved 1.0 Å off its site, and two O have formed a bond of 1.45 Å.", "At a charge of +1, DD-RSH-CAM leaves a force of 1.1 eV/Å, net of any in the perfect cell, on an atom, so that state might gain up to some tenths of an eV by relaxing. With self-interaction taken out, the study in r²SCAN traps a hole 1.87 eV from the valence-band top, at a charge of 0. Methods can differ by half an eV or more on such a carrier, even on one structure.", "In the study in r²SCAN, the last hole at a charge of +1 is bound hardly more deeply, if at all, than one that traps itself in the perfect crystal, which gains 0.72 eV with its self-interaction avoided. So it may belong or pass to the host, and that charge may not be stable. In our tests on nine oxides of Zn, Cd or main-group metals, DD-RSH-CAM's gap was always wider than the measured one, by 0.7 eV on average. So this gap may be too wide, and levels may lie nearer one edge or both than is given."]}, "run_times": {"this_property": ["Our DFT code, r²SCAN DFPT permittivity and Born charges with their ground state (32 atoms, 36 k-points, further k-points of its own for the field's response): 14 s on 16 vCPUs (AMD EPYC).", "Our DFT code, RPA@r²SCAN dielectric matrix at one q-point with its ground state (32 atoms, 2 k-points, 1,372 empty bands, 150 eV screening cutoff): 76 s on 16 vCPUs (Intel Xeon).", "Our DFT code, DD-RSH-CAM single point (32 atoms, 16 k-points): 51 s on 16 vCPUs (AMD EPYC).", "Our DFT code, DD-RSH-CAM's screened stand-in single point with band energies (32 atoms, 16 k-points, bands at 1 k-point): 99 s on 16 vCPUs (Intel Xeon).", "Our DFT code, r²SCAN single point (32 atoms, 36 k-points): 30 s on 4 vCPUs (Intel Xeon).", "Our DFT code, HSE06 single point with band energies (32 atoms, 16 k-points, bands at 1 k-point): 62 s on 16 vCPUs (AMD EPYC).", "Our DFT code, r²SCAN single point with band energies (32 atoms, 54 k-points, bands at 4 k-points): 25 s on 4 vCPUs (AMD EPYC).", "Our DFT code, r²SCAN DFPT Γ-point phonons, permittivity and Born charges with their ground state (32 atoms, 36 k-points, further k-points of its own for the field's response): 80 s on 16 vCPUs (AMD EPYC).", "pydefect, finite-size charge corrections, 22 runs: 2 to 4 s each on 4 vCPUs (AMD EPYC), summing to 58 s.", "Its runs, timed or not, include those on the perfect crystal, and the semilocal search for the defect's structures."]}}